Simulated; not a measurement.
{"formula": "CuBr3", "space_group": "P-1", "property": "orbital make-up of the electronic states", "method": {"name": "r²SCAN+rVV10, with Löwdin's projections of the states", "program": "our DFT code", "known_error": "In our tests on 61 crystals, our DFT code and VASP agreed within 0.05 eV on a centre and 1 point on a share nine times in ten, but another choice of orbitals often changes a share by 10 to 60% of itself, and typically moves a centre by 0.1 eV, or by 0.3 for an early metal's d and 0.7 for a metal's p."}, "notes": ["Our DFT code projects the states on free atoms' orbitals, made orthogonal by Löwdin's method, and our own script averages over energy, so counts and shares are approximate.", "A shell's centre is the mean energy of the middle 80% of its filled states, over all its element's atoms, and its marks are the means around their 10% and 90% points. Its count includes its share of the bonds, so a formally empty shell has one too.", "Energies are from the Fermi level, and states are counted down to −12 eV, or −17 for Br 4p. A shell may have gaps between its marks, so its centre is a mean and needn't be a level. Weight in a distant band can pull a mark far out, and the centre too.", "Densities of states are of both spins, and are converged to about 5%, except beside narrow peaks and in dips. Those at the Fermi level are averaged over about 0.1 eV, so beside a steep edge they take in its tail.", "The rest of the states lies in shells that aren't named, such as most elements' outer s, or in no orbital, as between the atoms. Most metals' empty p shells aren't projected on, so their neighbours' counts and shares take in part of that weight.", "These states are calculated without spin–orbit coupling, which would split Br 4p."], "caution": "The crystal's structure or ground state is in some doubt; see the notes after the results.", "structure": {"cell": {"a": 5.94, "b": 6.365, "c": 6.3, "alpha": 111.89, "beta": 84.87, "gamma": 105.58}, "sites": [["Cu", "2i", 0.0248, 0.3264, 0.1517], ["Br", "2i", 0.208, 0.9785, 0.754], ["Br", "2i", 0.2583, 0.6625, 0.0882], ["Br", "2i", 0.2857, 0.349, 0.4193]], "relaxed_in": "r²SCAN+rVV10", "starting_structure": "a calculated one from the Alexandria database"}, "values": {"filled_shells": {"Cu 3d": {"electrons_per_atom": 9.5, "centre_eV": -2.7, "lower_mark_eV": -4.3, "upper_mark_eV": -1.2}, "Br 4p": {"electrons_per_atom": 5.3, "centre_eV": -2.53, "lower_mark_eV": -4.9, "upper_mark_eV": -0.7}}, "states_at_the_fermi_level_per_eV_per_atom": 0.19, "mean_states_per_eV_per_atom_in_ranges_from_the_fermi_level": {"−1.5 to 0 eV": 1.1, "−0.3 to 0 eV": 0.32, "0 to 0.3 eV": 0.32, "0 to 1.5 eV": 0.33}, "shares_at_the_fermi_level_percent": {"Br 4p": 76, "Cu 3d": 21, "the rest": 2}, "states_at_the_fermi_level_per_eV_per_atom_of_its_element": {"Cu 3d": 0.16, "Br 4p": 0.19}}, "ground_state": {"method": "r²SCAN+rVV10", "program": "our DFT code", "energy_above_hull_meV_per_atom": 62, "magnetic_order": "none"}, "notes_on_the_results": {"notes": ["Within 1.5 eV of the Fermi level the density of states, per eV and atom and averaged over about 0.1 eV, is highest (1.65) at −1.20 eV. Within 1.5 eV of the Fermi level it is lowest (0.000) at the upper end of that range.", "The remaining notes are on the crystal's structure and ground state.", "Another structure of this formula, one from Alexandria in space group P-1 too but with its atoms arranged differently, lies 15 meV per atom below the crystal.", "The ground state's bands, in r²SCAN+rVV10, touch or overlap only slightly, and that functional can close a real gap."]}, "run_times": {"this_property": ["Our DFT code, r²SCAN+rVV10 single point with density of states (8 atoms, 6×6×6 k-mesh, 1,584-point k-mesh for the density of states): 67 s on 16 vCPUs (Intel Xeon)."]}}